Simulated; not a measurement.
{"material": "amorphous Si₆₂Mg₁₇Y₁₁B₁₀ oxynitride with 20% N", "nominal_atomic_percent": {"B": 3.89, "Mg": 6.62, "N": 12.21, "O": 48.85, "Si": 24.14, "Y": 4.28}, "how_its_cells_were_made": "The learned potential PET-MAD-S 1.6 cooled 6 melts of about 100 atoms (starting temperature 4100 to 4400 K) at 110 to 120 K/ps, with its pressure corrected to DFT's, to 45% of their starting temperature, and then to 300 K in a few ps. VASP, in r²SCAN+rVV10 without spin, then relaxed each glass's atoms and volume at 0 K. Springs kept the hot anions from pairing. So fast a quench leaves more disorder than a real glass has, and the composition may really crystallise or unmix.", "caution": "Some of these results are doubtful; see the notes after them.", "cell": "Number 5 of 6. One cell's values scatter about the glass's.", "atoms_in_the_cell": {"B": 4, "Mg": 7, "N": 12, "O": 49, "Si": 24, "Y": 4}, "structure": {"method": "A learned potential's quench, last relaxed in r²SCAN+rVV10 by our DFT code.", "cubic_cell_side_angstrom": 10.738, "positions_angstrom": {"B": [[4.52, 1.43, 8.36], [0.88, 0.85, 1.92], [6.05, 8.81, 9.61], [0.39, 7.43, 10.6]], "Mg": [[0.4, 6.52, 7.71], [7.48, 0.22, 8.36], [1.9, 4.89, 9.55], [0.69, 3.71, 6.71], [7.66, 6.22, 2.21], [8.54, 5.86, 5.97], [2.36, 8.77, 6.1]], "N": [[2.19, 8.63, 8.14], [6.06, 4.64, 2.25], [0.45, 7.46, 1.32], [8.74, 1.31, 7.23], [5.94, 1.87, 0.8], [4.99, 7.96, 9.14], [3.25, 1.65, 7.93], [6.88, 2.74, 3.69], [1.69, 0.16, 9.69], [5.0, 5.08, 8.13], [1.5, 10.19, 1.74], [5.03, 4.21, 4.87]], "O": [[1.48, 2.97, 9.79], [9.29, 7.08, 7.71], [3.77, 0.34, 0.88], [9.24, 5.56, 1.41], [6.64, 9.99, 6.95], [7.25, 6.0, 8.9], [7.1, 7.45, 6.63], [7.53, 5.64, 4.25], [7.88, 3.21, 0.89], [5.65, 1.18, 8.76], [5.26, 5.89, 0.17], [0.86, 4.69, 1.85], [5.89, 10.45, 2.32], [8.66, 9.12, 5.31], [4.84, 1.64, 5.82], [8.66, 0.68, 3.94], [5.85, 9.9, 10.45], [10.47, 10.02, 7.93], [10.64, 0.14, 5.53], [8.14, 1.1, 9.98], [0.18, 8.67, 10.02], [10.48, 6.49, 3.6], [2.96, 8.76, 0.02], [1.6, 1.58, 2.86], [0.77, 1.61, 7.53], [1.84, 5.04, 7.57], [9.06, 3.04, 5.38], [0.53, 6.31, 9.85], [3.52, 4.15, 1.28], [9.83, 3.74, 7.88], [1.96, 8.2, 3.43], [1.96, 5.34, 4.53], [2.82, 0.04, 5.53], [10.33, 9.39, 3.32], [0.95, 7.46, 5.89], [3.69, 7.38, 5.19], [7.37, 8.59, 9.19], [10.41, 5.29, 5.87], [6.85, 3.43, 9.35], [4.29, 8.78, 2.99], [3.92, 6.29, 2.64], [6.23, 8.99, 4.54], [10.7, 1.29, 1.11], [3.18, 6.43, 9.53], [7.44, 4.1, 6.95], [4.24, 2.06, 3.34], [6.73, 7.86, 2.13], [2.42, 2.82, 5.59], [9.52, 3.01, 2.89]], "Si": [[8.75, 2.97, 7.01], [9.56, 10.19, 4.51], [7.81, 7.35, 8.17], [3.27, 8.08, 9.3], [5.43, 0.25, 0.85], [8.66, 2.32, 3.99], [6.38, 4.58, 3.96], [6.59, 3.01, 1.91], [4.61, 5.27, 1.52], [6.6, 4.6, 8.28], [4.85, 6.22, 9.37], [7.2, 2.26, 10.39], [0.93, 9.53, 8.88], [10.65, 6.0, 2.04], [7.12, 8.97, 5.89], [0.77, 8.76, 2.4], [0.62, 6.2, 4.94], [1.74, 1.67, 8.89], [3.19, 1.51, 6.17], [10.23, 0.63, 7.05], [2.45, 10.26, 0.33], [5.95, 8.93, 2.96], [3.44, 7.5, 3.6], [5.21, 2.55, 4.54]], "Y": [[2.41, 3.65, 3.13], [10.11, 3.31, 0.84], [3.24, 0.12, 3.31], [3.54, 5.31, 6.28]]}}, "density": {"method": "The volume that VASP's r²SCAN+rVV10 gave after the learned potential's quench.", "known_error": "It was 4% from the measured density (root mean square) in 45 oxide glasses and dense films.", "g_per_cm3": 2.94}, "thermal_conductivity": {"method": "Calculated by the harmonic theory of Allen and Feldman, in r²SCAN+rVV10 without spin, by our plane-wave PAW DFT code. That relaxed the cell's atoms again at its volume, to 0.003 eV/Å, and found its force constants by perturbation theory, at 500 eV and Γ. They were interpolated to 4×4×4 wavevectors, with the long-ranged forces of the Born charges. A mode's diffusivity sums its couplings to the others by the heat flux, and we gave that sum's delta function a Gaussian's standard deviation of 1.5 meV, which is four spacings of the lower half of the modes. The modes have Bose–Einstein statistics, and the structure is frozen at every temperature. Anharmonicity, the long free paths of sound waves, any electrons' heat and a film's interfaces are left out.", "known_error": "It usually reads low, and it failed its check on films. For about 55 bulk oxide glasses at room temperature, it gave a median 0.8 of the measured value, and 0.65 to 1.1 for eight in ten. About a quarter of those were measured as diffusivities, which we multiplied by our own heat capacities. For 19 oxide and nitride films the median was 0.8 too, but that range was 0.5 to 1.6, and it predicted the changes between one laboratory's films no better than assuming none. In–Zn and In–Ga–Zn oxides read 0.45 to 0.75, and no oxide of Hf or Zr could be checked. Other temperatures are nearly unchecked, and the cold values can be much lower still, as Si₃N₄'s was at 100 K.", "at_300_k_w_per_m_k": 0.925, "along_x_y_and_z_at_300_k_w_per_m_k": [0.819, 0.97, 0.986], "by_temperature_w_per_m_k": {"100 K": 0.442, "150 K": 0.632, "200 K": 0.763, "250 K": 0.857, "300 K": 0.925, "400 K": 1.02, "500 K": 1.07, "600 K": 1.11}}, "dielectric_response": {"method": "Perturbation theory in r²SCAN+rVV10 by our DFT code, on a shifted 2×2×2 mesh, with the ions' part from the harmonic modes at Γ. One soft mode can dominate that part in a cell.", "known_error": "These weren't themselves checked against measurements. In 356 oxide cells both constants were a median 2% above those of a method in VASP, whose static constant erred by about 25% against measured oxides. That one was 1.6 to 1.8 times too high for five of nine films with much La or Zr, and only 0.4 to 0.6 of the four highest measured constants, those of Nb₂O₅, SrTa₂O₆, LaLuO₃ and a bismuth borate.", "electronic_dielectric_constant": 2.85, "static_dielectric_constant": 7.68, "mean_born_charges_e": {"B": 2.05, "Mg": 2.13, "N": -2.09, "O": -1.8, "Si": 3.15, "Y": 3.61}}, "notes_on_the_results": {"caution": ["In this cell, as last relaxed in r²SCAN+rVV10 by our DFT code, boron has only two neighbours within 2 Å at 1 of 4 sites. The learned potential's fast quench often leaves such atoms, which a real glass needn't have. In r²SCAN+rVV10, cells with them typically have a harmonic mode at 1,800 to 2,100 cm⁻¹, which cells without them lack."]}, "run_times": ["r²SCAN+rVV10 relaxation, perturbation theory with a field and Allen–Feldman sums in our DFT code (100 atoms): 418 s on 16 vCPUs (AMD EPYC)."]}